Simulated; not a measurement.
{"formula": "C6H15NO8", "space_group": "P2_1", "property": "band gap under pressure", "method": {"name": "r²SCAN+rVV10, from cells of slightly less and more volume with the shape and atoms relaxed, at 0 K", "program": "dft", "known_error": "In our tests of r²SCAN on nine mostly stiff crystals without moments, the gap's dE/d ln V was on average 1.0 eV from the measured one and its dE/dP 7 meV per GPa, though a soft crystal's error per GPa can be many times that."}, "notes": ["Its molecules, chains or layers are only weakly bound to one another, so the modulus, and any slope per GPa, is rough.", "The remaining notes are on the crystal's structure and ground state.", "The gap in r²SCAN+rVV10 is typically 20 to 30% too narrow, by our tests."], "caution": "Some of these results are doubtful; see the notes after them.", "values": {"gap_slope_with_pressure_meV_per_GPa": -11.9, "gap_slope_with_log_volume_eV": 0.26, "least_direct_gap_slope_with_log_volume_eV": 0.88, "hydrostatic_bulk_modulus_GPa": 21.6}, "structure": {"cell": {"a": 7.382, "b": 7.473, "c": 8.617, "beta": 92.51}, "sites": [["C", "2a", 0.1552, 0, 0.3379], ["C", "2a", 0.2048, 0.1892, 0.2868], ["C", "2a", 0.2917, 0.71, 0.4223], ["C", "2a", 0.2959, 0.6433, 0.9377], ["C", "2a", 0.334, 0.9024, 0.3793], ["C", "2a", 0.3259, 0.8352, 0.8891], ["H", "2a", 0.0552, 0.3545, 0.7391], ["H", "2a", 0.0133, 0.6359, 0.9548], ["H", "2a", 0.0755, 0.0111, 0.4417], ["H", "2a", 0.1252, 0.7165, 0.1127], ["H", "2a", 0.1277, 0.4953, 0.0768], ["H", "2a", 0.1889, 0.8223, 0.6884], ["H", "2a", 0.2457, 0.2467, 0.582], ["H", "2a", 0.2243, 0.116, 0.7263], ["H", "2a", 0.2849, 0.5557, 0.837], ["H", "2a", 0.3145, 0.4579, 0.3576], ["H", "2a", 0.3257, 0.9233, 0.9901], ["H", "2a", 0.3964, 0.9658, 0.4838], ["H", "2a", 0.4107, 0.6004, 0.0122], ["H", "2a", 0.4601, 0.8414, 0.8395], ["H", "2a", 0.4488, 0.3438, 0.7339], ["O", "2a", 0.0552, 0.9098, 0.2187], ["O", "2a", 0.1746, 0.2408, 0.1516], ["O", "2a", 0.189, 0.9002, 0.7809], ["O", "2a", 0.2081, 0.6739, 0.539], ["O", "2a", 0.2355, 0.2433, 0.6962], ["O", "2a", 0.2807, 0.283, 0.3958], ["O", "2a", 0.3485, 0.5922, 0.3251], ["O", "2a", 0.442, 0.9179, 0.2506], ["N", "2a", 0.1291, 0.6203, 0.0266]], "relaxed_in": "r²SCAN+rVV10", "starting_structure": "a measured one from the Crystallography Open Database"}, "ground_state": {"method": "r²SCAN+rVV10", "program": "dft", "energy_above_hull_meV_per_atom": 132, "band_gap_eV": 5.04, "magnetic_order": "none"}, "notes_on_the_results": {"notes": ["With 2% less and more volume (steps of 0.02 in ln V), and the shape and atoms relaxed, the pressure changes by +0.46 and −0.41 GPa, which is a bulk modulus of 21.6 GPa. Each 1% of volume changes a by 0.44%, b by 0.08% and c by 0.49%, and the angles too.", "The r²SCAN+rVV10 gap changes by −6 meV when squeezed and by +4 meV when stretched, so dE/d ln V is 0.26 eV and dE/dP is −11.9 meV per GPa.", "The least direct gap changes by −18 meV when squeezed and by +17 meV when stretched, so its dE/d ln V is 0.88 eV and its dE/dP is −40.6 meV per GPa.", "A slope of under 1 eV in the volume is within the method's error, so even its sign is unsure.", "The remaining notes are on the crystal's structure and ground state.", "Its volume ends 5% smaller than in the measured structure from which it began. The calculation leaves out thermal and zero-point expansion."]}, "run_times": {"this_property": ["r²SCAN+rVV10 relaxation in a fixed cell, 9 runs (60 atoms, 90 k-points): from 21 s (2 steps) to 1.9 min (10 steps) on 16 vCPUs (AMD EPYC), summing to 10 min.", "r²SCAN+rVV10 single point with band energies, 3 runs (60 atoms, bands at 37 k-points): from 13 s (3×3×3 k-mesh) to 25 s (24 k-points) on 16 vCPUs (AMD EPYC), summing to 61 s.", "Together these used 3.0 vCPU-hours."]}}